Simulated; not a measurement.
{"formula": "Mg6SiO8", "space_group": "Fm-3m", "property": "electronic permittivity and Born charges", "method": {"name": "HSE06 perturbation theory, with the ions held, on the structure from r²SCAN", "program": "dft", "known_error": "In our tests of HSE06 on 19 crystals without moments, the electronic permittivity was typically 2% from the measured one, and at worst 35% too low."}, "notes": ["The indices and the reflectance, at normal incidence, hold well below the gap and above the vibrations, and the polarisability is by Clausius and Mossotti's relation.", "Tensors have x along a and y in the plane of a and b, and a Born tensor is that of the atom at its site's listed position, with a row for each direction of the field. An element's sites are numbered in the structure's order.", "The structure's stability wasn't tested in HSE06.", "The remaining notes are on the crystal's structure and ground state.", "The gap in r²SCAN is typically 20 to 30% too narrow, by our tests."], "structure": {"cell": {"a": 8.307}, "sites": [["Mg", "24d", 0, 0.25, 0.25], ["Si", "4a", 0, 0, 0], ["O", "8c", 0.25, 0.25, 0.25], ["O", "24e", 0.2188, 0, 0]], "relaxed_in": "r²SCAN", "starting_structure": "a calculated one from the Alexandria database"}, "values": {"electronic_permittivity": 2.84, "refractive_index": 1.69, "principal_refractive_indices": [1.685, 1.685, 1.685], "birefringence": 0.0, "reflectance_below_the_gap": 0.065, "electronic_polarisability_Å3_per_formula_unit": 13.0, "electronic_permittivity_tensor": [[2.84, 0, 0], [0, 2.84, 0], [0, 0, 2.84]], "born_charges_e": [{"site": "Mg", "mean": 1.95, "tensor": [[1.99, 0, 0], [0, 1.94, 0.39], [0, 0.39, 1.94]]}, {"site": "Si", "mean": 3.36}, {"site": "O1", "mean": -1.9}, {"site": "O2", "mean": -1.88, "tensor": [[-2.01, 0, 0], [0, -1.82, 0], [0, 0, -1.82]]}]}, "ground_state": {"method": "r²SCAN", "program": "dft", "energy_above_hull_meV_per_atom": 45, "magnetic_order": "none"}, "run_times": {"this_property": ["HSE06 single point (15 atoms, 16 k-points): 5 s on 16 vCPUs (AMD EPYC).", "HSE06 DFPT permittivity and Born charges with their ground state (15 atoms, 16 k-points, 32-point k-mesh for the field's response in a reduced basis, 2×2×2 k-mesh for the exact exchange in that response): 4.4 min on 16 vCPUs (AMD EPYC).", "Together these used 71 vCPU-minutes."]}}